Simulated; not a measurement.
{"formula": "ZrMn2C2", "space_group": "P-3m1", "property": "magnetocrystalline anisotropy and orbital moments", "method": {"name": "r²SCAN with spin–orbit coupling, in the projected form, by second variation, summed by tetrahedra", "program": "dft", "known_error": "On 20 ferromagnetic metals in our tests, given their measured structures and orders, it had the measured easy direction for 16 and the anisotropy constant within a factor of two for 10, but another order can reverse its sign. r²SCAN has no unique form for spins that can tilt. On 60 random magnets with small cells, in the DFT code but with smearing, older PAW data and coarser k-meshes, the spin–orbit part in its multicollinear form, which we trust less, differed from the projected form's by a median of 21%, and had the other sign for 6. In the projected form, second variation came within 10% of self-consistent runs for 56 of the 58 of those that had both."}, "notes": ["The anisotropy is for 0 K, and includes the dipolar energy. We haven't tested the orbital moments against measurements.", "The remaining notes are on the crystal's structure and ground state.", "r²SCAN can give a metal moments that are too large, or that the real one lacks, and can choose the wrong order."], "structure": {"cell": {"a": 3.306, "c": 5.747}, "sites": [["Zr", "1a", 0, 0, 0], ["Mn", "2d", "1/3", "2/3", 0.3664], ["C", "2d", "1/3", "2/3", 0.7324]], "relaxed_in": "r²SCAN", "starting_structure": "a calculated one, made by putting other elements into a structure from the Materials Project or the Crystallography Open Database and relaxing it with the learned potential PET-OMat"}, "values": {"anisotropy_constant_MJ_per_m3": -1.11, "anisotropy_energy_meV_per_magnetic_atom": -0.19, "easy_plane_at_right_angles_to": "c", "direction_is_clear_of_the_k_point_error": true, "orbital_moments_μB": {"spins along c": {"Mn": 0.007}, "spins along a": {"Mn": 0.015}}}, "ground_state": {"method": "r²SCAN", "program": "dft", "energy_above_hull_meV_per_atom": 80, "magnetic_order": "antiferromagnetic"}, "notes_on_the_results": {"notes": ["In the calculated order, spins are parallel out to 4.11 Å, and opposed in all of the Mn–Mn pairs at 4.62 Å and in none at 5.28 Å. The real crystal's pattern can be another.", "Spin–orbit coupling is added to the collinear state by second variation. In r²SCAN the spin moments within atomic spheres are Mn ±1.83, C ±0.16 μB.", "The spins lie in the plane at right angles to c. Along c they cost 0.189 meV per magnetic atom more, so K = −1.11 MJ/m³, to within about 0.01 from the k-points and how they are summed.", "In meV per magnetic atom, the energy along a less that along c is made of −0.127 from spin–orbit coupling in second variation with smearing, +0.002 from removing the smearing and −0.063 from the dipolar fields between the atoms (without a sample's shape). Half the change in each element's spin–orbit energy is Zr +0.000, Mn −0.128, C +0.000. That splits what two elements cause together equally between them, and would add up to the first part if second order were exact.", "Orbital moments are means over a site's atoms, projected on orthogonalised (Löwdin) atomic orbitals, in second variation, and positive where parallel to the atom's spin.", "The dipolar part is summed over the spin density of the run without spin–orbit coupling. It leaves out each atom's field on itself, taking an atom to be all the points that lie nearest to it. With touching spheres as the atoms, it would be −0.062 meV per magnetic atom, in place of −0.063.", "In its projected form, r²SCAN sees the spin density only along the direction that is being tested, so a tilt of the spins away from that direction has no exchange field.", "The finest k-mesh has 3,600 points. The directions' energies are summed on it by tetrahedra, which have no smearing but converge more slowly with the k-mesh. The density, the spin and orbital moments and the elements' shares have a Gaussian smearing of 0.1 eV. The PAW data and the cutoff, of 528 eV, are the defaults of the DFT code."]}, "run_times": {"this_property": ["r²SCAN single point (10 atoms, 450 k-points, spin-polarised): 25 s on 4 vCPUs (Intel Xeon).", "NumPy and SciPy, dipolar sum over the spin density: 6 s on 4 vCPUs (Intel Xeon).", "r²SCAN single point with force-theorem magnetic anisotropy, continued from the converged state (10 atoms, 450 k-points, 3,600-point k-mesh for the non-self-consistent bands, spin-polarised): 3.8 min on 4 vCPUs (Intel Xeon).", "Together these used 17 vCPU-minutes."]}}